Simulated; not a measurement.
{"formula": "Sc4GaN3", "space_group": "P6_3/mmc", "property": "band gap", "method": {"name": "HSE06, without phonons or spin–orbit coupling", "program": "dft", "known_error": "In our tests HSE06 closed several narrow gaps, of up to 0.3 eV, and an optical one of 0.75 eV. A zero can also be false where the real crystal has a lower symmetry."}, "notes": ["The calculation keeps the crystal's symmetry, so it could miss a gap that needs orbitals or charges to order, or atoms to pair."], "structure": {"cell": {"a": 3.2, "c": 24.41}, "sites": [["Sc", "4e", 0, 0, 0.1556], ["Sc", "4f", "1/3", "2/3", 0.0518], ["Ga", "2c", "1/3", "2/3", 0.25], ["N", "2a", 0, 0, 0], ["N", "4f", "1/3", "2/3", 0.6082]], "relaxed_in": "r²SCAN", "starting_structure": "a calculated one from the Open Quantum Materials Database"}, "values": {"band_gap_eV": 0.0}, "ground_state": {"method": "r²SCAN", "program": "dft", "energy_above_hull_meV_per_atom": 23, "band_gap_eV": 0.0, "magnetic_order": "none"}, "run_times": {"this_property": ["HSE06 single point with band energies (16 atoms, 162 k-points, bands at 4 k-points): 3.5 min on 16 vCPUs (AMD EPYC)."]}}